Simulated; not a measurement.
{"formula": "Y4ScS5", "space_group": "I4/mmm", "property": "optical response and colour of a metal", "method": {"name": "r²SCAN", "program": "dft", "known_error": "In our tests on 21 metals, its reflectance near 633 nm missed the measured one by 4 percentage points in the median, but by 19 to 28 in copper, TiN and AuAl₂, and in an earlier test by 38 in VN."}, "notes": ["The spectrum is that of independent particles, without local fields or spin–orbit coupling. The free electrons' damping isn't calculated, but taken as 0.1 eV. The transitions between bands are smeared by 0.1 eV, and their lifetimes, which would smooth peaks and dips, are left out.", "A reflectance is a flat surface's at normal incidence, and the colour is that of its mirror reflection in daylight. They and ε are means over polarisations. The film is free-standing and has that mean ε, and the sunlight is AM1.5G. The sphere is far smaller than the wavelength, and a value for a range is a mean over photon energy.", "The lowest plasmon is taken as the first energy at which ε₁ rises through zero with an ε₂ under 2, or under 5 if that zero is sharp. The strongest peak of energy loss can lie far higher."], "values": {"unscreened_plasma_energy_of_free_electrons_eV": 6.31, "least_unscreened_plasma_energy_over_polarisations_eV": 6.12, "polarisation_of_plasmon_and_onset": "none, as they are those of the mean ε", "lowest_plasmon_eV": 3.02, "interband_onset_eV": null, "width_of_clear_window_above_plasmon_eV": 0.0, "reflectance_percent": {"450 nm": 39, "550 nm": 73, "633 nm": 83, "650 nm": 85}, "permittivity_at_633_nm": {"ε1": -6.9, "ε2": 2.0}, "interband_ε2": {"0.5 eV": 9.1, "0.75 eV": 3.5, "1 eV": 2.6, "1.25 eV": 1.8, "1.5 eV": 1.5, "2 eV": 1.5, "3 eV": 1.1, "5 eV": 3.4}, "plasmonic_quality_−ε1/ε2_at_633_nm": 3.5, "colour_CIELAB": {"L*": 88, "a*": -4, "b*": 31, "C*": 31}, "sunlight_absorbed_by_an_opaque_piece_percent": 22, "daylight_through_a_10_nm_film_percent": 77, "width_of_hyperbolic_range_eV": 0.0, "absorption_of_a_small_sphere_in_water_um2_per_um3": {"400 to 700 nm": 66, "700 to 1350 nm": 2.4}, "mean_interband_ε2_from_800_to_2500_nm": 3.1}, "structure": {"cell": {"a": 3.874, "c": 27.309}, "sites": [["Y", "4e", 0, 0, 0.1985], ["Y", "4e", 0, 0, 0.401], ["Sc", "2a", 0, 0, 0], ["S", "2b", 0, 0, 0.5], ["S", "4e", 0, 0, 0.0966], ["S", "4e", 0, 0, 0.2999]], "relaxed_in": "r²SCAN", "starting_structure": "a calculated one from the Alexandria database"}, "ground_state": {"method": "r²SCAN", "program": "dft", "energy_above_hull_meV_per_atom": 22, "magnetic_order": "none"}, "notes_on_the_results": {"notes": ["The free electrons' plasma energy is 6.31 eV (6.4 across c and 6.1 along c). With the transitions between bands, the lowest plasmon lies at 3.02 eV, where the mean ε₁ rises through zero and ε₂, with the free electrons' part, is 1.2. By axis, the lowest plasmons are: 3.00 eV across c and 3.06 eV along c.", "The mean ε₂ of the transitions between bands is already over 1 at 0.3 eV, the lowest energy that is looked at, so no onset is given. But it falls under 1 higher up. Counting only energies below 5 eV, it stays there longest from 3.11 eV, and that stretch ends at 4.20 eV. It is over 1 at the plasmon, so no clear window, in which it would stay under 1, opens there.", "Between 0.5 and 5 eV, a small sphere of it in water absorbs with its most prominent peak at 2.36 eV, where its cross-section for each volume is 153 μm² per μm³ and ε is −3.4 + 1.6i. The sphere's plasmon needs ε₁ near −3.5 and a small ε₂.", "From 7.86 eV to 8 eV, the highest that is looked at, ε₁ is negative for one polarisation and positive for another. But to count as hyperbolic it has to be larger in size than ε₂ in both, and no such range is 0.05 eV wide. Within that stretch it comes nearest at 7.99 eV, where ε is 1.1 + 7.0i across c and −0.43 + 6.9i along c."]}, "run_times": {"this_property": ["r²SCAN single point with independent-particle optics (10 atoms, 288 k-points, 131 bands, k·p interpolation between the k-points): 1.9 min on 4 vCPUs (AMD EPYC)."]}}